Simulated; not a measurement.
{"formula": "KAg3F4", "space_group": "Pm-3n", "property": "refractive index and optical absorption", "method": {"name": "r²SCAN by independent particles, moved to HSE06's gap, without excitons, local fields, phonons or spin–orbit coupling", "program": "dft", "known_error": "In our tests on 54 crystals with direct gaps over 1.2 eV, it missed the refractive index measured below the gap by 3% on average, while Abbe numbers were about a quarter too high, and absorption near the edge was often only half the measured."}, "notes": ["The onsets share the error of HSE06's gap. In our tests on 80 compounds of Cu or Ag, HSE06 missed the measured gap by 0.35 eV on average, and was usually too narrow.", "The remaining notes are on the crystal's structure and ground state.", "r²SCAN puts Cu's and Ag's filled d levels too high, so such a compound's gap is typically 1 to 2 eV too narrow, and can close."], "caution": "Some of these results are doubtful; see the notes after them.", "structure": {"cell": {"a": 6.486}, "sites": [["K", "2a", 0, 0, 0], ["Ag", "6c", 0.25, 0, 0.5], ["F", "8e", 0.25, 0.25, 0.25]], "relaxed_in": "r²SCAN", "starting_structure": "a calculated one from the Alexandria database"}, "values": {"refractive_index_at_long_wavelengths": 1.74, "electronic_permittivity": 3.04, "refractive_index_at_589_nm": 1.81, "abbe_number": null, "onset_of_direct_absorption_at_1_per_μm_eV": 2.53, "onset_above_band_gap_eV": 0.59, "onset_of_direct_absorption_at_10_per_μm_eV": 4.83, "direct_absorption_at_589_nm_per_μm": 0.013, "efficiency_of_an_ideal_solar_cell_0.5_μm_thick_by_direct_absorption_percent": 9.3}, "ground_state": {"method": "r²SCAN", "program": "dft", "energy_above_hull_meV_per_atom": 66, "magnetic_order": "none"}, "notes_on_the_results": {"notes": ["Every transition is moved up by 1.37 eV, which makes the least direct gap 1.96 eV, as in HSE06. The band gap in HSE06 is 1.94 eV, and without phonons nothing is absorbed between the two.", "The transition across r²SCAN's least direct gap, at Γ, is forbidden or nearly so: its Kane energy 2|p|²/m is under 0.01 eV. No transition at that point up to 3.0 eV higher has a mean Kane energy of 1 eV.", "Direct absorption that is under 1 per μm, but can still matter in a thick piece, begins at the least direct gap of 1.96 eV.", "Up to 9 eV, the mean ε₂, smoothed by 0.1 eV, has peaks of 1.8 at 5.9 eV, 3.0 at 6.7 eV and 3.1 at 7.3 eV.", "Light of 589 nm lies above the direct gap, so the index there is the real part of a complex one, which we haven't tested and which can change fast with the wavelength. The index rises by 0.0828 from 656 to 486 nm, for an Abbe number of 9.8, which doesn't count, since the crystal absorbs at or near those wavelengths.", "Sunlight (AM1.5G) offers 16.1 mA/cm² above the band gap of 1.94 eV, of which a film 500 nm thick on a mirror, with no reflection at its front, absorbs 6.3. With only the radiative loss of a perfect absorber with that gap, a film's efficiency would be 9.3%. That is as uncertain as the absorption near the edge.", "The shift exceeds the gap that it corrects, so the strength of the absorption near the edge is uncertain."]}, "run_times": {"this_property": ["HSE06 single point with band energies (16 atoms, 54 k-points, bands at 2 k-points): 18 s on 16 vCPUs (Intel Xeon 6975P-C).", "r²SCAN single point with independent-particle optics (16 atoms, 128 k-points, 150 bands, k·p interpolation between the k-points): 56 s on 4 vCPUs (Intel Xeon).", "r²SCAN single point with independent-particle optics (16 atoms, 128 k-points, 1 k-point for the optics, 22 empty bands): 17 s on 4 vCPUs (Intel Xeon).", "Together these used 9.7 vCPU-minutes."]}}